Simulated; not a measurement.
{"material": "amorphous SiO₂/largely crystalline HfO₂ with an oxide layer of 50% Ac and 50% Sn", "family": "dipole layers between amorphous silica and largely crystalline hafnia", "design": {"dopant": "Ac", "codopant": "Sn", "share": 50}, "added_cations_1e14_per_cm2": {"Ac": 3.63, "Sn": 3.63}, "method": "Learned potentials made this structure. NEP89 quenched the two films, and PET-MAD relaxed them, and then, with every mass set to 25 u, melted the middle of the stack at 5000 K, held it at 3200 K for 4.5 ps, cooled it to 1400 K in 9 ps and then to 100 K, and relaxed it. r²SCAN at 500 eV (PAW, Γ point, dipole correction) then relaxed it for up to 12 steps, towards 0.12 eV/Å. Atoms tagged 0 stayed where the potentials put them, and those tagged 2 moved as one body. The undoped stacks' and crystalline oxides' values were calculated beforehand in the DFT code, with the same PAW files. A threshold shift is the vacuum step of a blank, which is the same stack with a layer of HfO₂, less this stack's.", "check_against_measurements": "This method missed its check: for six elements, differences between mean shifts were 0.32 V off, where 0.25 was allowed and predicting no change gives 0.44. That supports a large change's direction, and not its size. The other quantities are unchecked. No measured shift was compared for Ac. No measured shift was compared for Sn.", "limits": "There is no silicon channel, gate metal or fixed charge, and the layer was put at the interface by hand. The potentials have no explicit long-range electrostatics. PET-MAD's energies favour large dipoles more than r²SCAN's do, so it probably exaggerates differences between layers. The slab's free faces can set its gap. The melt's height is fixed by an assumed volume for each oxide, which the added thickness mostly repeats.", "note": "This is one small glass. Its step scatters from glass to glass by 0.6 to 1.2 V, depending on the layer, so only the mean of many is a prediction. A state's shares are as the DFT code divides it among the atoms, and another division would give other shares.", "zero_of_the_shifts": "The blank only adds HfO₂ to HfO₂, which should shift nothing, yet its vacuum step lies 0.26 ± 0.05 V from that of the stack with no layer, for an unknown cause. So the zero of these shifts is unsure by about that much, and those from the blank were mostly more negative than the measured ones.", "threshold_shift_of_all_cells_V": {"mean": -0.503, "standard_error": 0.077, "cells": 111, "mean_from_the_stack_with_no_layer": -0.244}, "r2SCAN": {"vacuum_step_hafnia_less_silica_eV": -1.906, "slab_gap_eV": 3.247, "highest_filled_state_shares": {"O": 0.92, "Si": 0.04, "Hf": 0.0, "Sn": 0.0, "Ac": 0.04}, "lowest_empty_state_shares": {"O": 0.62, "Si": 0.02, "Hf": 0.05, "Sn": 0.28, "Ac": 0.03}, "threshold_shift_V": 0.279, "largest_force_left_eV_per_angstrom": 0.321, "dopants": {"Ac": {"effective_coordination_number": 5.37, "oxygen_bond_angstrom": 2.496, "share_of_its_oxygens_on_Si": 0.6, "share_of_its_oxygens_on_Hf": 0.25}, "Sn": {"effective_coordination_number": 4.29, "oxygen_bond_angstrom": 1.978, "share_of_its_oxygens_on_Si": 0.29, "share_of_its_oxygens_on_Hf": 0.43}}, "Si_O_Si_bridges": 42, "oxygens_on_one_Si": 12, "O_O_bonds": 0}, "structure_from_the_learned_potentials": {"cell_angstrom": [10.5, 10.5, 30.0], "elements": "O O O Si O Si Si Si O O O O O O Si O Si Si O O O O O O Si O Si O O Si Si Si O Si O O O Si Si O O O O O O O O Si O O O Si O Si O O O O O O Si O Si O Si O Si O Si O Si O O O O O O O Hf O O O O O O Hf Hf Hf O Hf O Hf O O Hf O O O O O O O O O O Hf O O Hf O O O O Hf O Hf Hf O O O O Hf O Hf O O Hf O O O Hf Hf O O Hf Hf Hf Hf O Hf Hf O O Hf O Sn O Ac O O Ac O O O O Sn Sn O O O O O O Sn Ac Ac", "tags": "1010001111111110011110001100010101011111001110111010111000000010011100001121121121221222111112221212112112221122111122222121122111112122222122211111111111111111111111", "positions_angstrom": [[5.322, 7.365, 11.576], [4.009, 0.845, 5.925], [3.042, 0.509, 13.335], [4.506, 9.771, 6.04], [3.148, 3.468, 6.392], [2.521, 4.906, 6.988], [3.506, 5.165, 9.921], [9.255, 2.956, 9.398], [8.204, 3.193, 10.666], [7.34, 8.736, 12.573], [7.479, 5.584, 14.276], [9.804, 8.124, 12.914], [2.994, 6.613, 10.387], [2.829, 6.46, 15.017], [6.791, 2.843, 11.441], [4.399, 2.02, 8.285], [7.486, 9.611, 6.231], [4.865, 1.228, 9.651], [5.031, 9.888, 12.432], [3.65, 0.918, 10.698], [9.191, 0.153, 12.309], [7.993, 0.663, 6.09], [10.472, 0.589, 6.474], [8.596, 8.468, 5.817], [5.752, 8.451, 12.643], [7.509, 6.231, 10.644], [9.773, 7.464, 6.372], [3.448, 8.718, 5.328], [9.188, 4.302, 8.502], [2.069, 7.635, 11.174], [3.411, 1.947, 6.987], [4.436, 6.892, 15.101], [0.634, 7.739, 5.483], [8.422, 1.275, 13.197], [2.069, 1.305, 7.645], [2.728, 9.101, 11.393], [1.166, 3.632, 15.176], [8.852, 9.095, 12.014], [1.205, 3.493, 11.03], [6.375, 4.04, 12.511], [2.666, 6.396, 6.28], [0.243, 10.16, 8.87], [8.989, 8.85, 10.392], [2.713, 3.9, 10.526], [1.362, 2.381, 12.166], [9.349, 5.873, 6.3], [5.708, 10.293, 9.628], [3.525, 10.378, 11.928], [0.763, 7.848, 10.266], [8.902, 1.745, 8.368], [5.739, 2.403, 10.344], [9.834, 4.478, 7.013], [5.097, 5.161, 10.23], [6.316, 4.488, 14.131], [0.268, 2.744, 9.904], [1.863, 9.152, 7.168], [10.144, 7.732, 7.949], [6.03, 9.548, 5.458], [9.42, 3.087, 6.208], [0.948, 4.583, 7.162], [9.185, 1.55, 6.768], [3.348, 5.159, 8.346], [5.991, 6.515, 10.333], [7.209, 9.273, 7.794], [2.166, 7.961, 6.054], [6.525, 3.232, 15.089], [10.245, 8.66, 9.323], [4.775, 7.387, 16.597], [1.078, 0.036, 7.53], [4.611, 9.432, 7.637], [5.838, 8.989, 8.592], [5.655, 7.423, 8.98], [6.274, 0.697, 20.813], [3.105, 7.399, 19.913], [1.725, 4.256, 24.619], [3.624, 4.699, 17.319], [7.909, 0.723, 14.635], [4.164, 0.747, 24.669], [4.533, 4.164, 18.986], [8.683, 2.192, 19.472], [1.76, 2.51, 22.663], [5.694, 5.95, 18.923], [1.724, 0.756, 24.616], [6.977, 7.751, 24.62], [3.729, 9.569, 18.897], [5.602, 4.25, 23.146], [0.354, 4.253, 23.144], [8.27, 6.0, 24.244], [0.581, 4.217, 21.049], [10.077, 0.791, 19.304], [10.084, 6.146, 14.872], [1.766, 5.99, 20.577], [0.615, 0.811, 21.025], [4.167, 4.249, 24.67], [5.602, 0.749, 23.147], [9.415, 0.752, 24.672], [5.759, 0.709, 16.907], [1.762, 9.501, 22.662], [0.723, 2.569, 19.029], [9.418, 4.251, 24.669], [8.263, 7.332, 20.089], [1.374, 8.718, 15.618], [9.733, 2.504, 22.854], [3.106, 0.699, 20.848], [0.509, 0.965, 14.919], [8.268, 9.499, 24.245], [9.738, 9.504, 22.856], [4.485, 2.499, 22.856], [2.279, 9.46, 20.488], [5.704, 4.222, 20.999], [7.012, 6.002, 22.66], [9.736, 6.002, 22.85], [2.898, 0.731, 16.604], [0.792, 7.49, 14.239], [0.748, 7.856, 20.999], [2.102, 2.427, 20.562], [8.267, 2.501, 24.247], [4.487, 9.498, 22.854], [7.013, 9.496, 22.663], [6.976, 4.253, 24.616], [1.726, 7.75, 24.613], [9.974, 7.999, 19.253], [1.763, 5.998, 22.657], [4.737, 7.774, 18.579], [9.074, 4.429, 17.5], [4.487, 5.999, 22.853], [0.351, 0.755, 23.146], [5.789, 7.753, 21.026], [8.215, 4.453, 20.44], [8.922, 9.758, 19.902], [7.04, 9.331, 20.457], [6.978, 2.604, 20.451], [9.418, 7.749, 24.666], [6.322, 8.882, 18.678], [0.354, 7.75, 23.141], [5.605, 7.748, 23.146], [3.018, 5.998, 24.242], [3.017, 2.501, 24.245], [4.167, 7.748, 24.67], [9.841, 4.096, 19.321], [3.018, 9.498, 24.244], [7.01, 2.5, 22.664], [6.974, 0.75, 24.616], [6.892, 5.982, 20.592], [3.028, 4.405, 20.346], [2.925, 4.46, 15.536], [6.012, 2.869, 18.765], [8.999, 5.522, 12.294], [9.13, 2.705, 13.433], [5.17, 7.957, 14.11], [5.421, 1.073, 14.685], [3.647, 2.904, 14.503], [9.987, 0.668, 17.3], [0.971, 9.614, 18.901], [0.287, 6.006, 19.171], [1.125, 10.383, 16.517], [4.265, 0.802, 18.096], [6.988, 1.548, 12.405], [1.803, 7.045, 12.631], [4.976, 5.352, 14.685], [9.556, 8.0, 17.39], [3.472, 2.366, 18.964], [0.45, 4.818, 11.468], [1.852, 2.044, 13.982], [9.127, 2.521, 15.864], [8.305, 6.391, 16.427]]}, "structure_after_r2SCAN": {"cell_angstrom": [10.5, 10.5, 30.0], "elements": "O O O Si O Si Si Si O O O O O O Si O Si Si O O O O O O Si O Si O O Si Si Si O Si O O O Si Si O O O O O O O O Si O O O Si O Si O O O O O O Si O Si O Si O Si O Si O Si O O O O O O O Hf O O O O O O Hf Hf Hf O Hf O Hf O O Hf O O O O O O O O O O Hf O O Hf O O O O Hf O Hf Hf O O O O Hf O Hf O O Hf O O O Hf Hf O O Hf Hf Hf Hf O Hf Hf O O Hf O Sn O Ac O O Ac O O O O Sn Sn O O O O O O Sn Ac Ac", "tags": "1010001111111110011110001100010101011111001110111010111000000010011100001121121121221222111112221212112112221122111122222121122111112122222122211111111111111111111111", "positions_angstrom": [[5.515, 7.172, 11.57], [4.009, 0.845, 5.925], [3.144, 0.182, 13.243], [4.506, 9.771, 6.04], [3.148, 3.468, 6.392], [2.521, 4.906, 6.988], [3.609, 5.081, 9.907], [9.354, 2.95, 9.371], [8.384, 3.161, 10.683], [7.511, 8.547, 12.616], [7.502, 5.577, 14.119], [9.963, 7.872, 12.855], [3.093, 6.467, 10.504], [2.91, 6.24, 14.888], [6.958, 2.733, 11.367], [4.399, 2.02, 8.285], [7.486, 9.611, 6.231], [4.989, 1.269, 9.621], [5.237, 9.725, 12.37], [3.945, 1.071, 10.853], [9.377, -0.049, 12.294], [7.993, 0.663, 6.09], [10.472, 0.589, 6.474], [8.596, 8.468, 5.817], [5.918, 8.274, 12.623], [7.648, 6.13, 10.425], [9.773, 7.464, 6.372], [3.448, 8.718, 5.328], [9.188, 4.302, 8.502], [2.325, 7.745, 11.044], [3.411, 1.947, 6.987], [4.515, 6.708, 15.002], [0.634, 7.739, 5.483], [8.602, 1.129, 13.096], [2.069, 1.305, 7.645], [3.136, 9.147, 10.851], [1.378, 3.342, 15.09], [9.017, 8.897, 12.025], [1.373, 3.435, 11.085], [6.477, 3.898, 12.432], [2.666, 6.396, 6.28], [0.243, 10.16, 8.87], [9.106, 8.69, 10.4], [2.864, 3.786, 10.5], [1.519, 2.152, 12.044], [9.349, 5.873, 6.3], [5.744, 10.293, 9.607], [3.773, 10.276, 11.805], [0.984, 7.876, 10.161], [8.902, 1.745, 8.368], [6.012, 2.397, 10.149], [9.834, 4.478, 7.013], [5.213, 5.074, 10.104], [6.445, 4.377, 14.031], [0.372, 2.878, 9.887], [1.863, 9.152, 7.168], [10.144, 7.732, 7.949], [6.03, 9.548, 5.458], [9.42, 3.087, 6.208], [0.948, 4.583, 7.162], [9.185, 1.55, 6.768], [3.348, 5.159, 8.346], [6.115, 6.421, 10.228], [7.209, 9.273, 7.794], [2.166, 7.961, 6.054], [6.748, 3.16, 15.01], [10.34, 8.629, 9.316], [4.805, 7.18, 16.52], [1.078, 0.036, 7.53], [4.611, 9.432, 7.637], [5.838, 8.989, 8.592], [5.655, 7.423, 8.98], [6.392, 0.554, 20.825], [3.21, 7.227, 19.866], [1.887, 4.091, 24.582], [3.794, 4.446, 17.173], [8.091, 0.621, 14.545], [4.326, 0.582, 24.632], [4.658, 3.991, 18.881], [8.834, 2.049, 19.518], [1.922, 2.344, 22.626], [5.764, 5.806, 18.885], [1.886, 0.59, 24.579], [7.139, 7.585, 24.583], [3.736, 9.373, 18.786], [5.764, 4.085, 23.109], [0.515, 4.087, 23.107], [8.432, 5.834, 24.207], [0.728, 4.047, 21.018], [10.197, 0.636, 19.238], [10.228, 5.85, 14.724], [1.886, 5.83, 20.533], [0.75, 0.622, 20.973], [4.329, 4.084, 24.633], [5.763, 0.583, 23.11], [9.576, 0.586, 24.635], [5.74, 0.513, 16.838], [1.924, 9.335, 22.625], [0.856, 2.405, 18.99], [9.579, 4.085, 24.632], [8.345, 7.224, 20.146], [1.226, 8.397, 15.673], [9.895, 2.338, 22.817], [3.227, 0.532, 20.754], [0.621, 0.698, 14.731], [8.43, 9.333, 24.208], [9.9, 9.339, 22.819], [4.647, 2.333, 22.819], [2.355, 9.306, 20.425], [5.827, 4.065, 20.976], [7.174, 5.836, 22.624], [9.898, 5.836, 22.814], [2.845, 0.536, 16.516], [0.992, 7.223, 14.16], [0.877, 7.692, 20.989], [2.231, 2.276, 20.498], [8.429, 2.335, 24.21], [4.648, 9.332, 22.817], [7.175, 9.33, 22.626], [7.138, 4.088, 24.58], [1.888, 7.584, 24.576], [10.044, 7.85, 19.258], [1.925, 5.832, 22.62], [4.797, 7.613, 18.497], [9.254, 4.274, 17.463], [4.649, 5.833, 22.817], [0.513, 0.589, 23.109], [5.889, 7.596, 21.013], [8.32, 4.342, 20.36], [8.997, 9.645, 19.859], [7.134, 9.181, 20.407], [7.097, 2.455, 20.402], [9.58, 7.584, 24.629], [6.355, 8.74, 18.658], [0.516, 7.585, 23.104], [5.767, 7.583, 23.11], [3.18, 5.833, 24.205], [3.178, 2.335, 24.208], [4.328, 7.583, 24.633], [9.957, 3.939, 19.277], [3.18, 9.332, 24.207], [7.172, 2.334, 22.627], [7.136, 0.584, 24.58], [6.974, 5.838, 20.551], [3.152, 4.251, 20.243], [3.118, 4.211, 15.377], [6.168, 2.748, 18.721], [9.08, 5.368, 12.18], [9.314, 2.562, 13.278], [5.276, 7.802, 14.075], [5.635, 0.9, 14.58], [3.814, 2.661, 14.34], [10.085, 0.568, 17.228], [1.02, 9.43, 18.868], [0.39, 5.862, 19.165], [1.104, 10.165, 16.374], [4.223, 0.6, 17.961], [7.173, 1.397, 12.266], [2.185, 7.597, 12.633], [5.043, 5.161, 14.573], [9.521, 7.881, 17.443], [3.592, 2.199, 18.89], [0.782, 4.749, 11.781], [2.02, 1.76, 13.848], [9.399, 2.482, 15.704], [8.462, 6.23, 16.286]]}, "run_times": ["melt and quench of 2 cells with the learned potential PET-MAD, 64 runs (166 atoms): 2,729 to 7,114 s each on 4 vCPUs (AMD EPYC, Intel Xeon).", "r²SCAN relaxation, 127 runs (166 atoms): 375 to 3,554 s each on 16 vCPUs (AMD EPYC, Intel Xeon).", "HSE06 single point, 3 runs (166 atoms): 745 to 1,917 s each on 16 vCPUs (AMD EPYC, Intel Xeon)."]}